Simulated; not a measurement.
{"step": "Ru(cod)* + O* → Ru* + cyclo[CH(O)CH2CH2CHCHCH2CH2CH]*", "abbreviations": {"cod": "1,5-cyclooctadiene, C8H12"}, "face": "Ru(0001)", "about": "Part of a network of reactions for the thermal atomic layer deposition of Ru on itself. The slab was cut from the crystal at rev-vdW-DF2's lattice (a = 2.711, c = 4.276 Å), and is 6.4 Å thick, with its lowest 50% of atoms held. In rev-vdW-DF2's tests of this slab with Cl, CO and an adatom, a finer k-mesh than the energies' moved an energy of adsorption by up to 0.01 eV (0.5%), a wider cell (where the site was the same) by 0.01 eV (0.6%), and more held layers by 0.07 eV (3.3%), where the percentages are of those energies' mean size.", "method": "Plane-wave PAW DFT in our DFT code. rev-vdW-DF2 made the structures and vibrations, from starts that learned potentials proposed, and r²SCAN+rVV10, optB88-vdW and RPBE are single points on those structures. optB88-vdW is close kin to rev-vdW-DF2, so their agreement shows little, and RPBE has no dispersion, so it binds large fragments too weakly. A star marks what is adsorbed. Each fragment is alone in its cell on a clean face, where a film that grows is crowded and rough. Energies are electronic, with no zero-point energy unless they say so. The slab is Ru100, with its lowest 50 atoms held, in a cell of 1.59 nm² by 25 Å, with a dipole correction. Its k-mesh is 2×2 shifted for structures and 3×3 shifted for energies, which are extrapolated from a Gaussian smearing of 0.2 eV. Each energy had a search for lower electronic states. rev-vdW-DF2's also tested for a magnet, and the other methods have spin only where it found one. Wavenumbers are with the slab held still, so by the reduced mass the stretch of a bond to one of its atoms is too low, by up to about half where that atom is much the lighter. Reactants and products are each at their lowest found, and apart, from runs that aren't among those timed here. Atoms count as bonded within 1.22 times the sum of their covalent radii plus 0.1 Å, and hollows of different stacking aren't told apart.", "search": "The learned potential PET-MAD began 64 scans, and refined the lowest. Another learned potential climbed from 32 copies of the lowest tops. DFT tried 1 of the lowest paths, and a lower one may exist. Moves between sites and conformers are taken to be faster than the step. One calculator jumped between all these structures, which is the likely cause of any warning on its trajectory's energy.", "known_errors": ["Against 15 barriers of small molecules on Ru, Rh, Ir and NiAl, derived from measurements (three are those of functionals that match molecular beams, one of them RPBE), the mean absolute error was 0.41 eV (46% of the mean size) in rev-vdW-DF2, 0.50 (55%) in r²SCAN+rVV10, 0.35 (39%) in optB88-vdW and 0.16 (18%) in RPBE. On average rev-vdW-DF2 put the 7 from the gas 0.56 eV (77%) too low, the 5 splittings on the surface 0.29 eV (31%) too low and the 3 recombinations 0.28 eV (22%) too high. In rev-vdW-DF2, 29 differences between them of over 0.2 eV (0.87 on average) were 58% off, and 86% had the right sign. So rev-vdW-DF2 missed our pass mark (0.2 eV and 25%, with differences under 50% off and 85% right in sign). RPBE met it. Trends between faces are barely tested. No measured case had a halogen, a precursor or a large ligand, or was on Mo or a silicide.", "In all 26 whole reactions that were checked against tabulated enthalpies (of metal halides, carbonyls and RuO₄), all four methods put the way from the gaseous precursor to the film too far uphill, by a mean 1.6 to 1.9 eV a molecule (47% to 57% of the mean size). Their spread doesn't show this error, and how it's shared among the steps is unknown.", "A random 162 steps were searched again on PET-MAD alone, about three times as hard and from another seed. In rev-vdW-DF2 its top was over 0.1 eV lower (about 14% of a typical barrier) in 24, and that much higher in 11. Only 10 of the lower ones were converged saddles that lead to the products, and those were at most 0.5 eV lower.", "As a test of the program alone, VASP made r²SCAN+rVV10 single points on the same structures for 1099 steps of smaller fragments without spin. Its barriers differed from our DFT code's by a mean 0.004 eV (0.6% of their mean size), and by at most 0.03."], "outcome": "The top is a saddle that was converged on DFT's forces, with a negative curvature along its mode. DFT relaxations from its two sides gave the structures before and after it. Those could stop at 0.05 eV/Å, so either may be a shelf and no true minimum. It's the highest point of a path of several stages, not all of which DFT followed.", "top_above_the_reactants_eV": {"r²SCAN+rVV10": 2.71, "optB88-vdW": 2.56, "RPBE": 2.71}, "reaction_energy_eV": {"rev-vdW-DF2": 0.87, "r²SCAN+rVV10": 0.84, "optB88-vdW": 1.04, "RPBE": 1.52, "range": "0.68 eV, 64% of their mean size (0.20 eV without RPBE)", "signs": "agree"}, "rates": {"about": "By transition-state theory, at kT/h over the highest in free energy of the top and the two sides, with no tunnelling, diffusion or count of equivalent paths. Where two fragments meet, a constant is per site, and is to be multiplied by both coverages. The adsorbate's atoms vibrate harmonically on a rigid slab, with imaginary modes and those under 50 cm⁻¹ raised to that, which understates the entropy of what is loosely bound.", "°C": [200, 300, 400], "forward": {"rev-vdW-DF2_zero_point_change_to_the_top_eV": 0.02, "rev-vdW-DF2_prefactor_over_the_top_at_300_°C_per_s": "3.3e+12", "log10_rate_constant_per_s": {"rev-vdW-DF2": [-15.3, -10.5, -7.1], "r²SCAN+rVV10": [-16.5, -11.4, -7.9], "optB88-vdW": [-15.0, -10.2, -6.8], "RPBE": [-16.6, -11.5, -7.9], "range": [1.6, 1.3, 1.1], "range_without_RPBE": [1.5, 1.2, 1.1]}}, "backward": {"rev-vdW-DF2_zero_point_change_to_the_top_eV": 0.06, "rev-vdW-DF2_prefactor_over_the_top_at_300_°C_per_s": "6.4e+13", "log10_rate_constant_per_s": {"rev-vdW-DF2": [-5.3, -1.9, 0.5], "r²SCAN+rVV10": [-6.8, -3.1, -0.5], "optB88-vdW": [-3.2, -0.1, 2.0], "RPBE": [0.3, 2.8, 4.5], "range": [7.1, 5.9, 5.0], "range_without_RPBE": [3.6, 3.0, 2.5]}}}, "in_rev-vdW-DF2": {"apart": {"Ru(cod)*": "Ru to 3 Ru", "O*": "O to 3 Ru", "Ru*": "Ru to 3 Ru", "cyclo[CH(O)CH2CH2CHCHCH2CH2CH]*": "O to 1 Ru; C to 2 Ru (×3); H to 1 Ru (×3)"}, "along_the_path": {"before": {"eV_against_the_top_on_the_structures_mesh": -1.09, "parting_Ru1–C4_Å": 2.17, "forming_C12–O22_Å": 1.41, "bonded": "Ru to 3 Ru; C to 2 Ru; H to 1 Ru; O to 1 Ru"}, "top": {"eV_against_the_top_on_the_structures_mesh": 0.0, "parting_Ru1–C4_Å": 3.21, "forming_C12–O22_Å": 1.43, "bonded": "Ru to 3 Ru; C to 2 Ru; H to 1 Ru; O to 1 Ru"}, "after": {"eV_against_the_top_on_the_structures_mesh": -0.22, "parting_Ru1–C4_Å": 4.33, "forming_C12–O22_Å": 1.44, "bonded": "Ru to 3 Ru; C to 2 Ru; H to 1 Ru (×2); O to 1 Ru"}}, "at_the_top": {"bonds_to_the_slab_Å": {"Ru1–Ru(s)": [2.29, 2.44, 2.52], "C14–Ru(s)": [2.27, 2.4], "H15–Ru(s)": [1.91], "O22–Ru(s)": [2.12]}, "own_bonds_Å": {"C2–C4": 1.34, "C4–C6": 1.5, "C6–C9": 1.53, "C9–C12": 1.54, "C12–C14": 1.56, "C14–H15": 1.17, "C14–C16": 1.55, "C2–C19": 1.51, "C16–C19": 1.55, "Ru1–O22": 2.23, "C12–O22": 1.43}, "bader_charge_e": -0.49, "bader_charges_e": {"Ru1": 0.21, "C2": -0.03, "C4": -0.06, "C6": 0.02, "C9": 0.04, "C12": 0.47, "C14": -0.25, "C16": -0.0, "C19": 0.05, "O22": -0.98}, "work_function_eV": {"clean": 5.29, "with_it": 4.36}, "d_band_centre_of_the_bonded_atoms_when_clean_eV": -1.46, "largest_move_of_a_slab_atom_Å": 0.21, "wavenumbers_cm-1": "72i 49 65 80 100 109 149 166 203 217 247 255 271 290 330 385 468 503 550 653 668 690 729 799 811 850 881 931 961 972 978 982 1006 1060 1088 1122 1149 1164 1216 1230 1257 1273 1279 1292 1306 1315 1343 1353 1379 1394 1414 1418 1458 1653 2211 2625 2660 2839 2857 2904 2953 2968 3001 3021 3031 3053", "structure_Å": "Ru1 0.00 0.00 1.76; C2 1.80 2.02 4.54; H3 2.88 1.88 4.65; C4 1.05 0.92 4.65; H5 1.58 -0.01 4.88; C6 -0.44 0.76 4.58; H7 -0.77 0.35 5.56; H8 -0.71 -0.10 3.90; C9 -1.32 1.96 4.25; H10 -2.36 1.68 4.50; H11 -1.07 2.82 4.89; C12 -1.41 2.40 2.77; H13 -2.25 3.12 2.74; C14 -0.24 3.09 2.00; H15 -0.67 4.17 1.88; C16 1.17 3.39 2.57; H17 1.47 4.40 2.17; H18 1.91 2.67 2.19; C19 1.41 3.41 4.10; H20 0.54 3.83 4.64; H21 2.25 4.09 4.30; O22 -1.83 1.24 2.04; Ru(s) 1.67 -0.66 0.10; Ru(s) 0.23 1.91 0.12; Ru(s) -1.26 -0.74 -0.01; Ru(s) -1.11 4.11 0.01; Ru(s) -2.47 1.68 0.06"}}, "notes": ["Whatever has over nine atoms other than H is in a wider cell than the rest. Each energy is taken against its own cell's clean slab."], "run_times": ["a search for a fragment's poses with the learned potential PET-MAD (121 atoms): 933 s on 16 vCPUs (AMD EPYC).", "a search for a step's saddles with the learned potential PET-MAD (122 atoms): 5,060 s on 16 vCPUs (AMD EPYC).", "rev-vdW-DF2 search for a saddle and its ends in our DFT code, with the learned potential PET-MAD choosing the steps (122 atoms): 1,684 s on 16 vCPUs (AMD EPYC).", "rev-vdW-DF2 relaxation of a slab in our DFT code (100 atoms): 82 s on 16 vCPUs (AMD EPYC).", "rev-vdW-DF2 single point on a slab in our DFT code, with a search for lower electronic states, 3 runs (100 to 122 atoms): 47 to 987 s each on 16 vCPUs (AMD EPYC).", "r²SCAN+rVV10 single point on a slab in our DFT code, with a search for lower electronic states, 2 runs (100 to 122 atoms): 266 to 355 s each on 16 vCPUs (AMD EPYC).", "optB88-vdW single point on a slab in our DFT code, with a search for lower electronic states, 2 runs (100 to 122 atoms): 78 to 121 s each on 16 vCPUs (AMD EPYC).", "RPBE single point on a slab in our DFT code, with a search for lower electronic states, 2 runs (100 to 122 atoms): 54 to 143 s each on 16 vCPUs (AMD EPYC, Intel Xeon).", "searches for saddles and their ends with a learned potential, and not DFT (122 atoms): 44 s on one shared H100.", "rev-vdW-DF2 force constants of an adsorbate by finite differences in our DFT code, 4 runs (122 atoms): 1,311 to 7,411 s each on 16 vCPUs (AMD EPYC, Intel Xeon)."]}